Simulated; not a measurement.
{"material": "amorphous MgAl₂O₄", "nominal_atomic_percent": {"Al": 28.57, "Mg": 14.29, "O": 57.14}, "how_its_cells_were_made": "The learned potential PET-MAD-S 1.6 cooled 6 melts of about 98 atoms (starting temperature 3000 to 3400 K) at 66 to 74 K/ps, with its pressure corrected to DFT's, to 45% of their starting temperature, and then to 300 K in a few ps. VASP, in r²SCAN+rVV10 without spin, then relaxed each glass's atoms and volume at 0 K. Springs kept the hot anions from pairing. So fast a quench leaves more disorder than a real glass has, and the composition may really crystallise or unmix.", "cell": "Number 3 of 6. One cell's values scatter about the glass's.", "atoms_in_the_cell": {"Al": 28, "Mg": 14, "O": 56}, "structure": {"method": "A learned potential's quench, last relaxed in r²SCAN+rVV10 by our DFT code.", "cubic_cell_side_angstrom": 10.099, "positions_angstrom": {"Al": [[1.25, 6.02, 8.28], [2.85, 8.82, 3.01], [5.54, 4.78, 9.16], [10.07, 5.2, 5.62], [4.34, 4.54, 1.81], [9.59, 2.17, 1.24], [2.72, 5.88, 4.25], [7.01, 3.89, 1.5], [4.45, 7.34, 0.56], [1.42, 7.72, 0.8], [3.13, 7.89, 8.1], [2.96, 1.48, 4.54], [3.37, 1.62, 1.76], [3.7, 0.7, 7.07], [0.3, 3.34, 8.13], [5.62, 9.47, 2.24], [6.49, 0.95, 6.21], [1.7, 8.5, 5.65], [7.26, 6.14, 4.79], [4.94, 5.5, 6.66], [8.26, 9.79, 1.11], [8.62, 1.3, 8.38], [0.27, 2.96, 3.93], [8.16, 6.15, 7.75], [3.82, 0.01, 9.71], [7.43, 6.96, 1.62], [0.44, 10.02, 3.21], [9.28, 8.44, 8.94]], "Mg": [[1.69, 4.57, 1.28], [9.43, 5.31, 10.06], [7.83, 3.35, 6.36], [5.95, 8.13, 7.71], [3.2, 2.89, 9.15], [7.78, 1.31, 3.74], [10.05, 6.82, 3.04], [2.67, 3.53, 6.42], [1.16, 0.52, 9.03], [8.3, 8.39, 5.84], [5.18, 3.39, 4.5], [9.76, 0.66, 5.97], [4.76, 8.44, 5.24], [6.13, 1.61, 9.47]], "O": [[1.86, 2.32, 7.9], [8.71, 6.31, 5.96], [2.8, 9.63, 8.22], [6.49, 7.58, 5.35], [4.0, 2.07, 5.94], [6.13, 3.43, 0.01], [2.58, 10.08, 5.71], [9.72, 6.68, 8.66], [8.07, 6.64, 3.26], [9.73, 0.46, 1.68], [6.34, 4.86, 5.62], [0.63, 8.85, 9.86], [4.85, 0.5, 1.08], [8.67, 4.46, 8.06], [7.25, 9.93, 2.53], [3.13, 8.16, 1.38], [1.75, 2.8, 4.8], [4.75, 5.63, 0.42], [1.05, 4.77, 6.94], [7.87, 0.1, 5.57], [8.04, 2.6, 1.98], [4.27, 4.36, 7.97], [9.76, 1.31, 4.06], [7.87, 8.01, 7.83], [5.83, 7.77, 1.62], [3.07, 5.42, 2.61], [2.45, 6.85, 9.39], [9.63, 9.96, 7.91], [5.8, 4.31, 2.71], [1.01, 8.42, 2.56], [8.36, 8.1, 0.62], [3.73, 4.98, 5.36], [1.06, 4.5, 9.4], [3.36, 3.31, 0.97], [6.65, 2.24, 5.01], [0.55, 6.21, 1.29], [2.2, 0.47, 3.12], [0.57, 3.21, 2.17], [7.02, 1.81, 7.68], [4.41, 1.35, 8.66], [5.24, 9.84, 6.63], [4.65, 8.44, 9.29], [2.48, 0.94, 0.38], [4.33, 7.21, 6.94], [1.68, 7.44, 7.04], [2.85, 7.69, 4.47], [9.73, 2.21, 9.57], [4.5, 9.33, 3.52], [0.97, 5.85, 4.37], [9.44, 2.26, 7.02], [9.19, 3.94, 4.81], [4.02, 2.22, 3.29], [0.16, 8.98, 4.94], [7.71, 5.39, 0.88], [7.72, 0.5, 9.78], [6.35, 5.92, 8.08]]}}, "density": {"method": "The volume that VASP's r²SCAN+rVV10 gave after the learned potential's quench.", "known_error": "It was 4% from the measured density (root mean square) in 45 oxide glasses and dense films.", "g_per_cm3": 3.21}, "thermal_conductivity": {"method": "Calculated by the harmonic theory of Allen and Feldman, in r²SCAN+rVV10 without spin, by our plane-wave PAW DFT code. That relaxed the cell's atoms again at its volume, to 0.003 eV/Å, and found its force constants by perturbation theory, at 500 eV and Γ. They were interpolated to 4×4×4 wavevectors, with the long-ranged forces of the Born charges. A mode's diffusivity sums its couplings to the others by the heat flux, and we gave that sum's delta function a Gaussian's standard deviation of 1.5 meV, which is four spacings of the lower half of the modes. The modes have Bose–Einstein statistics, and the structure is frozen at every temperature. Anharmonicity, the long free paths of sound waves, any electrons' heat and a film's interfaces are left out.", "known_error": "It usually reads low, and it failed its check on films. For about 55 bulk oxide glasses at room temperature, it gave a median 0.8 of the measured value, and 0.65 to 1.1 for eight in ten. About a quarter of those were measured as diffusivities, which we multiplied by our own heat capacities. For 19 oxide and nitride films the median was 0.8 too, but that range was 0.5 to 1.6, and it predicted the changes between one laboratory's films no better than assuming none. In–Zn and In–Ga–Zn oxides read 0.45 to 0.75, and no oxide of Hf or Zr could be checked. Other temperatures are nearly unchecked, and the cold values can be much lower still, as Si₃N₄'s was at 100 K.", "cautions": ["Some of these results are doubtful; see the notes after them."], "at_300_k_w_per_m_k": 1.62, "along_x_y_and_z_at_300_k_w_per_m_k": [1.57, 1.54, 1.76], "by_temperature_w_per_m_k": {"100 K": 0.632, "150 K": 1.0, "200 K": 1.28, "250 K": 1.48, "300 K": 1.62, "400 K": 1.8, "500 K": 1.91, "600 K": 1.97}, "notes_on_the_results": {"cautions": ["In this cell, halving or doubling the Gaussian changes the value at 100 K by 14%."]}}, "dielectric_response": {"method": "Perturbation theory in r²SCAN+rVV10 by our DFT code, on a shifted 2×2×2 mesh, with the ions' part from the harmonic modes at Γ. One soft mode can dominate that part in a cell.", "known_error": "These weren't themselves checked against measurements. In 356 oxide cells both constants were a median 2% above those of a method in VASP, whose static constant erred by about 25% against measured oxides. That one was 1.6 to 1.8 times too high for five of nine films with much La or Zr, and only 0.4 to 0.6 of the four highest measured constants, those of Nb₂O₅, SrTa₂O₆, LaLuO₃ and a bismuth borate.", "electronic_dielectric_constant": 2.85, "static_dielectric_constant": 8.68, "mean_born_charges_e": {"Al": 2.7, "Mg": 2.03, "O": -1.86}}, "run_times": ["r²SCAN+rVV10 relaxation, perturbation theory with a field and Allen–Feldman sums in our DFT code (98 atoms): 367 s on 16 vCPUs (AMD EPYC)."]}